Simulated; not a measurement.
{"formula": "Cs2Ac2US6", "space_group": "C2/m", "property": "refractive index and optical absorption", "method": {"name": "r²SCAN+rVV10 by independent particles, moved to HSE06's gap, without excitons, local fields, phonons or spin–orbit coupling", "program": "dft", "known_error": "We have no test on magnets, and in our tests on 54 other crystals with direct gaps over 1.2 eV, it missed the refractive index measured below the gap by 3% on average."}, "notes": ["Spin–orbit coupling, which is left out, splits a partly filled f shell, and may change the gap and this spectrum markedly.", "The onsets share the error of HSE06's gap. We have no test on such magnets, and in our tests on four magnetic dioxides of actinides HSE06 missed the measured gap by 0.3 eV on average.", "Coordinates of k are in the reciprocal axes of the conventional cell.", "The remaining notes are on the crystal's structure and ground state.", "A partly filled 5f shell has several states in r²SCAN, and a calculation can end in one that is up to 0.1 eV per atom above the lowest, with another gap and another ranking of the magnetic orders.", "The ground state's moments on uranium are the spins alone, without the orbital moments that spin–orbit coupling brings. The real moments on uranium, and their order, may be quite different, or they may vanish.", "r²SCAN puts the filled 5f levels of uranium too high and the empty ones too low, so the real gap may be much wider than r²SCAN's.", "With spin–orbit coupling a gap in r²SCAN+rVV10 is usually too narrow, so it needn't be nearer the real one than the gap without.", "r²SCAN+rVV10 can choose the wrong magnetic order, or give one to a crystal that really has none."], "caution": "Some of these results are doubtful; see the notes after them.", "structure": {"cell": {"a": 7.504, "b": 12.841, "c": 8.514, "beta": 107.12}, "sites": [["Cs", "4g", 0, 0.1707, 0], ["Ac", "4h", 0, 0.3342, 0.5], ["U", "2c", 0, 0, 0.5], ["S", "4i", 0.2408, 0, 0.3156], ["S", "8j", 0.2161, 0.1558, 0.6844]], "relaxed_in": "r²SCAN+rVV10", "starting_structure": "a calculated one from the Alexandria database"}, "values": {"refractive_index_at_long_wavelengths": 1.97, "electronic_permittivity": 3.89, "refractive_index_at_589_nm": 2.03, "refractive_index_at_589_nm_by_polarisation": {"perpendicular to the ab plane": 1.94, "along a": 2.07, "along b": 2.07}, "birefringence_at_long_wavelengths": 0.112, "birefringence_at_589_nm": 0.133, "abbe_number": 22, "onset_of_direct_absorption_at_1_per_μm_eV": 2.98, "onset_above_band_gap_eV": 0.2, "onset_of_direct_absorption_at_10_per_μm_eV": 4.43, "direct_absorption_at_589_nm_per_μm": 0, "efficiency_of_an_ideal_solar_cell_0.5_μm_thick_by_direct_absorption_percent": 3.0}, "ground_state": {"method": "r²SCAN+rVV10", "program": "dft", "energy_above_hull_meV_per_atom": 59, "magnetic_order": "ferromagnetic", "kind_of_order_is_decided_in_this_method": false}, "notes_on_the_results": {"notes": ["Every transition is moved up by 1.93 eV, which makes the least direct gap 2.79 eV, as in HSE06. That is also its band gap, to within 0.02 eV.", "The transition across r²SCAN+rVV10's least direct gap, at the zone-boundary point k = (0, 1, 0), is forbidden or nearly so: its Kane energy 2|p|²/m is under 0.01 eV. The first transition at that point whose mean Kane energy is 1 eV or more lies 2.59 eV higher.", "Some polarisation reaches 1 per μm at 2.96 eV, but from 3.12 to 3.42 eV none does, and only at 3.89 eV do they all. The first polarisation lies at 8° from a and the last nearly perpendicular to the ab plane, 76° apart. In between, the strongest absorption falls back to 0.00 per μm, at 3.22 eV.", "Up to 10 eV, the mean ε₂, smoothed by 0.1 eV, has peaks of 4.2 at 6.6 eV and 5.8 at 9.1 eV.", "Sunlight (AM1.5G) offers 3.3 mA/cm² above the band gap of 2.78 eV, of which a film 500 nm thick on a mirror, with no reflection at its front, absorbs 1.3. With only the radiative loss of a perfect absorber with that gap, a film's efficiency would be 3.0%. That is as uncertain as the absorption near the edge.", "The shift exceeds the gap that it corrects, so the strength of the absorption near the edge is uncertain. Where that absorption is strong, the index is uncertain too, even at long wavelengths. In a magnet one shift for all transitions is crude, and those within an ion's own shell, which colour many such crystals, are missing. With uranium, spin–orbit coupling could lower the edge by anything from almost nothing to about 1.2 eV, and no value from this spectrum is corrected for that. If p, d or f levels of uranium form a band edge, spin–orbit coupling mixes them, which can brighten a weak or forbidden transition, though not one that parity forbids, and can shrink the spread between polarisations. r²SCAN+rVV10 misplaces the f levels of uranium, so the transitions from or to them are unreliable.", "A weaker band lies below the main absorption, and the onset at 1 per μm may be either's.", "The remaining notes are on the crystal's structure and ground state.", "The magnetic order is undecided, since the lowest states are too close to rank with confidence. The spins lie 7.4 Å or more apart and hardly couple, so they would be paramagnetic at all but the lowest temperatures."]}, "run_times": {"this_property": ["HSE06 single point with band energies, 2 runs (11 atoms, 3×3×3 k-mesh, bands at 8 k-points, spin-polarised): 11 to 26 min each on 32 vCPUs (Intel Xeon).", "PBEsol+U single point, 2 runs (11 atoms, 8 k-points, spin-polarised): 27 to 54 s each on 4 vCPUs (Intel Xeon).", "PBEsol+U search for the lowest filling of the orbitals (11 atoms, 8 k-points, spin-polarised, light settings): 5.5 min on 4 vCPUs (Intel Xeon).", "r²SCAN+rVV10 single point with independent-particle optics, 2 runs (11 atoms, 100 k-points, spin-polarised): 40 s (1 k-point for the optics, 55 empty bands) and 15 min (103 empty bands, k·p interpolation between the k-points) on 16 vCPUs.", "Together these used 24 vCPU-hours."]}}